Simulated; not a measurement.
{"formula": "KNaLaNbO5", "space_group": "P4/nmm", "property": "dielectric response", "method": {"name": "r²SCAN perturbation theory, at 0 K", "program": "dft", "known_error": "In our tests against measurements, in r²SCAN, electronic permittivities under 5, in transition metals' compounds, were typically 10% off (4 crystals), and static ones under 20 were 4% off (85, mostly measured at room temperature)."}, "notes": ["The indices and the reflectance, at normal incidence, hold well below the gap and above the vibrations, and the polarisability is by Clausius and Mossotti's relation. A single permittivity is a mean over directions, and the single index and the reflectance follow from the mean electronic permittivity. The principal indices are listed lowest first, and the birefringence is their spread.", "Tensors have x along a and y in the plane of a and b, and a Born tensor is that of the atom at its site's listed position, with a row for each direction of the field. An element's sites are numbered in the structure's order.", "The listed frequencies are harmonic, at Γ and transverse, with each degenerate set given once. Stability away from Γ wasn't calculated.", "The remaining notes are on the crystal's structure and ground state.", "In a wide-gap oxide of Ti, V, Nb, Ta, Mo or W, the gap in r²SCAN is typically 0 to 15% below the measured edge of absorption, by our tests."], "values": {"static_permittivity": 13.8, "electronic_permittivity": 3.39, "ionic_permittivity": 10.4, "refractive_index": 1.84, "principal_refractive_indices": [1.798, 1.864, 1.864], "birefringence": 0.066, "reflectance_below_the_gap": 0.088, "electronic_polarisability_Å3_per_formula_unit": 14.7, "static_permittivity_tensor": [[13.7, 0, 0], [0, 13.7, 0], [0, 0, 13.9]], "electronic_permittivity_tensor": [[3.47, 0, 0], [0, 3.47, 0], [0, 0, 3.23]], "born_charges_e": [{"site": "K", "mean": 1.22, "tensor": [[1.17, 0, 0], [0, 1.17, 0], [0, 0, 1.32]]}, {"site": "Na", "mean": 1.21, "tensor": [[1.22, 0, 0], [0, 1.22, 0], [0, 0, 1.2]]}, {"site": "La", "mean": 3.88, "tensor": [[4.09, 0, 0], [0, 4.09, 0], [0, 0, 3.46]]}, {"site": "Nb", "mean": 4.37, "tensor": [[4.83, 0, 0], [0, 4.83, 0], [0, 0, 3.43]]}, {"site": "O1", "mean": -1.82, "tensor": [[-1.09, 0, 0], [0, -1.09, 0], [0, 0, -3.28]]}, {"site": "O2", "mean": -2.22, "tensor": [[-2.56, -0.29, -0.67], [-0.29, -2.56, -0.67], [-0.33, -0.33, -1.53]]}], "infrared_active_frequencies_cm-1": [76, 99, 149, 176, 207, 236, 248, 277, 362, 394, 562, 707, 814], "permittivity_that_each_adds": [2.61, 0.28, 3.24, 0.01, 0.17, 0.6, 0.29, 0.53, 1.59, 0.28, 0.6, 0.12, 0.07], "other_optical_frequencies_cm-1": [66, 95, 119, 120, 147, 165, 167, 180, 186, 228, 240, 251, 253, 335, 389, 422, 469, 484, 512, 545, 573, 725, 814], "highest_polar_longitudinal_frequency_cm-1": 856}, "structure": {"origin_choice": 2, "cell": {"a": 5.796, "c": 8.271}, "sites": [["K", "2a", 0.75, 0.25, 0], ["Na", "2c", 0.25, 0.25, 0.2413], ["La", "2b", 0.75, 0.25, 0.5], ["Nb", "2c", 0.25, 0.25, 0.747], ["O", "2c", 0.25, 0.25, 0.9686], ["O", "8j", 0.0216, 0.0216, 0.6762]], "relaxed_in": "r²SCAN", "starting_structure": "a measured one from the Crystallography Open Database"}, "ground_state": {"method": "r²SCAN", "program": "dft", "energy_above_hull_meV_per_atom": 0, "magnetic_order": "none"}, "notes_on_the_results": {"notes": ["Of the 10.4 that the ions add to the mean permittivity, 3.24 comes from the vibration at 149 cm⁻¹ (kinetic energy 60% O, 22% La and 11% Nb), 2.61 from that at 76 cm⁻¹ (86% K) and 1.59 from that at 362 cm⁻¹ (69% O and 31% Nb). The polar vibrations' mean frequency, weighted by what each adds and taken over inverse squares, is 125 cm⁻¹.", "The lowest optical vibration's kinetic energy is 90% K, and the highest one's 89% O and 11% Nb.", "The structure's symmetry forbids piezoelectricity."]}, "run_times": {"this_property": ["r²SCAN DFPT Γ-point phonons, permittivity and Born charges with their ground state (18 atoms, 36 k-points, further k-points of its own for the field's response): 37 s on 16 vCPUs (AMD EPYC)."]}}